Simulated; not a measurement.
{"formula": "KMnF3", "space_group": "I4/mcm", "property": "band gap and magnetic moments under pressure", "method": {"name": "r²SCAN+U (U = 1.7 eV on Mn), from cells of slightly less and more volume with the shape and atoms relaxed, at 0 K", "program": "dft", "known_error": "In our tests of r²SCAN on nine mostly stiff crystals without moments, the gap's dE/d ln V was on average 1.0 eV from the measured one and its dE/dP 7 meV per GPa, though a soft crystal's error per GPa can be many times that, and those tests say nothing of a magnet's slopes."}, "notes": ["The remaining notes are on the crystal's structure and ground state.", "In our tests on five chlorides and bromides, the gap in r²SCAN with a U was up to 1.5 eV too narrow. We have tested no fluoride, whose gap may be several eV too narrow.", "r²SCAN+U can choose the wrong magnetic order, or give one to a crystal that really has none."], "caution": "Some of these results are doubtful; see the notes after them.", "values": {"gap_slope_with_pressure_meV_per_GPa": 1.6, "gap_slope_with_log_volume_eV": -0.1, "least_direct_gap_slope_with_log_volume_eV": -0.41, "log_moment_slope_with_log_volume": 0.06, "hydrostatic_bulk_modulus_GPa": 64.5}, "measured": ["Measured on KMnF3 (Pm-3m): bulk modulus 64.9 GPa (adiabatic).", "Measured on KMnF3 (perovskite, Pm-3m): bulk modulus 63.22 GPa (single crystal, 298 K, isothermal, ultrasonic pulse).", "Measured on KMnF3 (cubic perovskite, Pm-3m): bulk modulus 64 GPa (298 K, Murnaghan equation of state fit, X-ray diffraction under pressure)."], "structure": {"cell": {"a": 5.89, "c": 8.446}, "sites": [["K", "4b", 0, 0.5, 0.25], ["Mn", "4c", 0, 0, 0], ["F", "4a", 0, 0, 0.25], ["F", "8h", 0.2126, 0.7126, 0]], "relaxed_in": "r²SCAN+U (U = 1.7 eV on Mn)", "starting_structure": "a calculated one from the Materials Project"}, "ground_state": {"method": "r²SCAN+U", "program": "dft", "energy_above_hull_meV_per_atom": 0, "band_gap_eV": 4.17, "magnetic_order": "antiferromagnetic"}, "notes_on_the_results": {"notes": ["With 2% less and more volume (steps of 0.02 in ln V), and the shape and atoms relaxed, in the same magnetic order, the pressure changes by +1.35 and −1.23 GPa, which is a bulk modulus of 64.5 GPa. Each 1% of volume changes a by 0.39% and c by 0.22%.", "The r²SCAN+U gap changes by +2 meV when squeezed and by −2 meV when stretched, so dE/d ln V is −0.10 eV and dE/dP is 1.6 meV per GPa.", "The least direct gap changes by +9 meV when squeezed and by −8 meV when stretched, so its dE/d ln V is −0.41 eV and its dE/dP is 6.4 meV per GPa.", "The integral of the spin density's size, which is 0.97 μB per atom, changes by −0.11% when squeezed and by +0.11% when stretched, so d ln m/d ln V is 0.06.", "A slope of under 1 eV in the volume is within the method's error, so even its sign is unsure."]}, "run_times": {"this_property": ["r²SCAN+U relaxation in a fixed cell, 5 runs (10 atoms, 7×7×7 k-mesh, spin-polarised): from 9 s (1 step) to 16 s (4 steps) on 16 vCPUs (AMD EPYC), summing to 68 s.", "r²SCAN+U single point with band energies, 3 runs (10 atoms, 7×7×7 k-mesh, bands at 45 k-points, spin-polarised): 7 to 11 s each on 16 vCPUs (AMD EPYC), summing to 28 s.", "Together these used 26 vCPU-minutes."]}}